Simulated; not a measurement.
{"formula": "Ca2SnS4", "space_group": "Cmmm", "property": "band gap under pressure", "method": {"name": "r²SCAN+rVV10, from cells of slightly less and more volume with the shape and atoms relaxed, at 0 K", "program": "dft", "known_error": "In our tests of r²SCAN on nine mostly stiff crystals without moments, the gap's dE/d ln V was on average 1.0 eV from the measured one and its dE/dP 7 meV per GPa, though a soft crystal's error per GPa can be many times that."}, "notes": ["The slopes leave out spin–orbit coupling, which can change them.", "The remaining notes are on the crystal's structure and ground state.", "The gap in r²SCAN+rVV10 is typically 20 to 30% too narrow, by our tests."], "caution": "Some of these results are doubtful; see the notes after them.", "structure": {"cell": {"a": 8.091, "b": 11.235, "c": 3.836}, "sites": [["Ca", "4e", 0.25, 0.25, 0], ["Sn", "2c", 0.5, 0, 0.5], ["S", "4g", 0.2807, 0, 0], ["S", "4j", 0, 0.2699, 0.5]], "relaxed_in": "r²SCAN+rVV10", "starting_structure": "a calculated one from the Materials Project"}, "values": {"gap_slope_with_pressure_meV_per_GPa": 12.9, "gap_slope_with_log_volume_eV": -0.61, "least_direct_gap_slope_with_log_volume_eV": -0.61, "hydrostatic_bulk_modulus_GPa": 47.2}, "ground_state": {"method": "r²SCAN+rVV10", "program": "dft", "energy_above_hull_meV_per_atom": 31, "band_gap_eV": 1.44, "band_gap_with_spin_orbit_eV": 1.44, "magnetic_order": "none"}, "notes_on_the_results": {"notes": ["With 2% less and more volume (steps of 0.02 in ln V), and the shape and atoms relaxed, the pressure changes by +0.98 and −0.91 GPa, which is a bulk modulus of 47.2 GPa. Each 1% of volume changes a by 0.44%, b by 0.32% and c by 0.24%.", "The r²SCAN+rVV10 gap changes by +11 meV when squeezed and by −13 meV when stretched, so dE/d ln V is −0.61 eV and dE/dP is 12.9 meV per GPa.", "The gap stays direct, so the least direct gap has nearly the same slope.", "A slope of under 1 eV in the volume is within the method's error, so even its sign is unsure.", "The remaining notes are on the crystal's structure and ground state.", "Another structure of this formula, one from the Materials Project in space group Pbam, lies 13 meV per atom below the crystal.", "Another structure of this formula, one from the Materials Project in space group Pnma, lies 9 meV per atom below the crystal."]}, "run_times": {"this_property": ["r²SCAN+rVV10 relaxation in a fixed cell, 6 runs (7 atoms, 240 k-points): from 6 s (1 step) to 17 s (2 steps) on 16 vCPUs (Intel Xeon), summing to 59 s.", "r²SCAN+rVV10 single point with band energies, 3 runs (7 atoms, 54 k-points, bands at 48 k-points): 19 to 20 s each on 4 vCPUs (Intel Xeon), summing to 59 s.", "Together these used 20 vCPU-minutes."]}}